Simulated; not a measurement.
{"property": "capture of carriers at a defect's level", "host": "tetragonal SrTiO₃", "formula": "SrTiO3", "space_group": "I4/mcm", "defect": "Pd on a site of Ti", "symbol": "Pd_Ti", "level": "(0/-1)", "series": ["Capture at the levels of Pd_Ti in tetragonal SrTiO₃", "Capture at the (0/-1) level of Pd_Ti in tetragonal SrTiO₃, alone and with a neighbouring defect", "Capture at the (0/-1) level of defects on a site of Ti in tetragonal SrTiO₃", "Capture at the (0/-1) level of Pd on a cation's site, in several hosts"], "method": "Every value is calculated by DFT, and not measured, in our plane-wave PAW DFT code. Each is under its method's name: the screened hybrid HSE06; DD-r²SCAN, which is r²SCAN with a share of 1/ε∞ = 0.177 of unscreened exact exchange; the middle-range hybrid HISS; or plain r²SCAN, whose gap is too narrow. The cell has 130 sites, on r²SCAN's lattice, with one mean-value k-point and smooth cutoffs centred on 510 eV (HSE06 and HISS) and 540 eV (DD-r²SCAN and r²SCAN). Each charge's start came from a search of many sites, shapes and spins in r²SCAN and HSE06. HSE06 relaxed those starts. To find two states that a downhill path joins, one charge's structure is then given the other charge and relaxed. Each method relaxed both states at those spins, and followed each along the line through the minima, with closed shells kept unpolarised. Lower electronic states were searched for at both minima's structures, and not at the other points. The points take a looser SCF tolerance than the default, which moved a test's energy by under 0.2 meV. Where the carrier leaves its orbital on the defect, the difference of the two curves is extended as a straight line. Levels have Kumagai and Oba's correction (Phys. Rev. B 89, 195205), and count from that method's own band edges. The ions beyond the cell are added, as a second vibration that a point charge displaces, to the relaxation energies, Huang–Rhys factors, light, barriers and cross-sections. Cross-sections follow Alkauskas, Yan and Van de Walle (Phys. Rev. B 90, 075202), on each method's anharmonic curves. All take HSE06's electron–phonon coupling with the bands within 26 meV of the edge, uncorrected for the cell's charge, and a point charge's Sommerfeld factor at HSE06's harmonic mean mass. That analysis is by our own code. There is no spin–orbit coupling, dispersion term, vibrational entropy or narrowing of the gap by vibrations.", "lab_check": {"result": "This kind missed most of the marks that were set before it was compared with measurements. Only its levels passed. The figures are HSE06's, mostly for Si, Ge and GaN, and no gate oxide or silicon nitride was checked.", "levels": "Passed in HSE06 and DD-r²SCAN, and missed in the other two. 55 of 57 were found, and missed by 0.13 eV on average (10% of the gap), and by up to 0.67. DD-r²SCAN's missed by 0.13, HISS's by 0.18 and r²SCAN's by 0.28. Differences within a host missed by 0.14 eV, which is 90% of their mean size, though those over 0.2 eV had the right sign in 93% of pairs. The only three in oxides (Ga₂O₃ and ZnO) were all about 0.4 eV too shallow (34 to 71% of their depth). HSE06's gaps of GaN and AlN are 8% too narrow, and the other hybrids' 5 to 16% too wide. Oxides' gaps may be further off.", "relaxation_energies": "Missed. 20 were too large by 0.17 eV on average (53% of the measured mean), as an offset and not a factor, and the other hybrids' were larger still. In GaN about 0.07 eV of that comes from how the measured ones are defined. Changes within a host were good to 28%, and those over 0.1 eV had the right sign in 96% of pairs. Ten phonon energies were 37% too low, largely as they leave out the ions beyond the cell.", "light": "Missed. All 16 energies were too low, by 0.45 eV on average (17%; DD-r²SCAN's missed by 12% and HISS's by 11%) and by up to 1.3 in ZnO, though changes over 0.2 eV within a host all had the right sign. Ten widths in GaN were within 11% on average, but their order was unreliable.", "cross_sections": "Missed badly. 30 of 44 got a value. The 16 that release under three times their relaxation energy were off by a median factor of 10, and by up to 10⁵. The other 14 were off by a median factor of about 6,000, and by up to 10¹⁰ or more, nearly all too low, as were all 7 at attractive centres.", "barriers": "Missed. The cross-sections' own had a value for only 11, which missed by 0.02 eV on average, or as much as their size. Of the 16 classical barriers on the curves, 8 were under 0.1 eV, and the rest were 0.12 to 2.3 eV. So a high barrier or a small cross-section here doesn't show that the real capture is slow."}, "known_error": "A random sample, of 69 levels of 25 defects, was repeated in HSE06 in a cell about twice as large, at one k-point. In gaps over 2 eV the levels moved by 0.3% of the gap on average, the relaxation energies by 1.5% of their mean and the barriers by 5% of theirs. In narrower gaps those were 1.3%, 7% and 27%, the last mostly in a few cases. Cross-sections typically moved under twofold, but at worst by over 10⁵ (in Ge). By the later, fuller set of those repeats, about one in nine distances between the minima, and one in seven Huang–Rhys factors, moved by 10% or more. Searching 26 crossings in all coordinates changed their barriers by about 20% of their mean, and lowered 5 by over 0.1 eV. In a small cell, VASP's HSE06 repeated 172 sums of the two relaxation energies to 0.3% of their mean in the wider gaps, and to 0.5% in the narrower. In one more it ended in another electronic state, and was 55% higher. A barrier that rests on an extended curve is rough. Searching 47 defects again, with three times the random moves, found a state that was over 0.1 eV lower at 5 of their 154 stable charges (3%), all in oxides.", "definitions": "Q is the mass-weighted distance along the straight line from the higher charge's minimum (x = 0) to the lower's (x = 1). A charge's relaxation energy is its energy at the other's structure above its own minimum. Its phonon energy is from the cell's curvature along Q about that minimum, and its Huang–Rhys factor counts the phonons in its relaxation. A barrier on the curves is the least classical energy at which the two states meet, with the carrier at its band's edge. Tunnelling or a crossing off the line can make a real activation energy far lower, and a repulsive centre's field adds to it. Marcus's is (released − λ)²/4λ, for the mean relaxation energy λ, where the two are within twofold. A capture is inverted if it releases more than the final charge's relaxation energy. Light's energies are vertical ones, between the level and that band's edge. They're given where they lie in the gap and both charges keep the carrier on the defect, and don't show that it glows. A width is at half height, for a Gaussian. It takes one vibration along the line for all those in the cell, and so is narrower than they would give wherever soft and stiff ones both take part. A cross-section is for direct capture by many phonons alone, into one final structure, and is the coefficient over √(3kT/m), with the density-of-states mass. It leaves out capture through excited or hydrogen-like states, other vibrations, Auger capture and light, so a real one can be far larger. The carrier is taken to be in its band, though many oxides trap holes by themselves. A host's atom between the sites, with an empty site beside it, has sometimes just swung aside by about 1 Å, with its bonds whole. A small v is a vacancy.", "notes_with_values_in_HSE06_unless_they_name_another_method": ["This host has a very soft polar vibration, so its values depend more than most on the cell and the lattice.", "Some of these results are doubtful; see the notes after them."], "band_gap_eV": {"HSE06": 3.35, "DD-r²SCAN": 3.75, "HISS": 4.06, "r²SCAN": 2.3}, "level_above_valence_band_eV": {"HSE06": 2.24, "DD-r²SCAN": 2.41, "HISS": 2.54, "r²SCAN": 1.78}, "distance_between_the_minima_u½Å": {"HSE06": 2.12, "DD-r²SCAN": 2.27, "HISS": 3.31, "r²SCAN": 1.88}, "longest_move_of_an_atom_Å": {"HSE06": 0.19, "DD-r²SCAN": 0.19, "HISS": 0.22, "r²SCAN": 0.17}, "part_of_each_relaxation_energy_from_ions_beyond_the_cell_eV": 0.31, "states": [{"charge": 0, "net_spin_μB": 0, "structure_in_HSE06": "One Pd lies on a 6-fold site of Ti, with 6 O at 1.96 to 1.99 Å.", "relaxation_energy_eV": {"HSE06": 1.2, "DD-r²SCAN": 1.2, "HISS": 1.33, "r²SCAN": 1.03}, "phonon_energy_meV": {"HSE06": 42, "DD-r²SCAN": 39, "HISS": 28, "r²SCAN": 42}, "Huang_Rhys_factor": {"HSE06": 25.0, "DD-r²SCAN": 26.0, "HISS": 39.0, "r²SCAN": 20.0}}, {"charge": -1, "net_spin_μB": 1, "structure_in_HSE06": "One Pd lies on a 6-fold site of Ti, with 6 O at 1.99 to 2.13 Å.", "relaxation_is_a_rough_one_from_an_extended_curve_in": "r²SCAN", "relaxation_energy_eV": {"HSE06": 1.24, "DD-r²SCAN": 1.25, "HISS": 1.4, "r²SCAN": 1.02}, "phonon_energy_meV": {"HSE06": 43, "DD-r²SCAN": 40, "HISS": 30, "r²SCAN": 43}, "Huang_Rhys_factor": {"HSE06": 25.0, "DD-r²SCAN": 27.0, "HISS": 40.0, "r²SCAN": 20.0}}], "electron_capture": {"reaction": "Pd_Ti(0) + e⁻ → Pd_Ti(-1)", "centre": "neutral", "energy_released_eV": {"HSE06": 1.12, "DD-r²SCAN": 1.34, "HISS": 1.52, "r²SCAN": 0.52}, "barrier_rests_on_an_extended_curve_in": "HSE06, DD-r²SCAN and HISS", "barrier_on_the_curves_eV": {"HSE06": 0.0, "DD-r²SCAN": 0.0, "HISS": 0.0, "r²SCAN": 0.07}, "Marcus's_barrier_eV": {"HSE06": 0.0, "DD-r²SCAN": 0.0, "HISS": 0.0, "r²SCAN": 0.06}, "emitted_light_eV": {"DD-r²SCAN": 0.1, "HISS": 0.12}, "absorbed_light_that_frees_the_carrier_eV": {"HSE06": 2.32, "DD-r²SCAN": 2.54, "HISS": 2.85, "r²SCAN": 1.55}, "direct_multiphonon_cross_section_at_300_K_cm²": {"HSE06": 1.4e-16, "DD-r²SCAN": 2e-16, "HISS": 4.1e-16, "r²SCAN": 1.4e-17}, "its_range_among_the_hybrids_in_decades": 0.5, "in_HSE06": {"coupling_eV_per_u½Å": 0.0046, "coupling_taken_at": "Pd_Ti(-1)", "Sommerfeld_factor_at_300_K": 1.0, "coefficient_at_300_K_cm³_per_s": 1.6e-09, "cross_section_cm²": {"150 K": 2.2e-16, "450 K": 1e-16}, "its_activation_energy_near_300_K_eV": -0.02}}, "hole_capture": {"reaction": "Pd_Ti(-1) + h⁺ → Pd_Ti(0)", "centre": "attractive", "energy_released_eV": {"HSE06": 2.24, "DD-r²SCAN": 2.41, "HISS": 2.54, "r²SCAN": 1.78}, "Marcus's_barrier_eV": {"HSE06": 0.21, "DD-r²SCAN": 0.29, "HISS": 0.25, "r²SCAN": 0.14}, "emitted_light_eV": {"HSE06": 1.04, "DD-r²SCAN": 1.21, "HISS": 1.21, "r²SCAN": 0.76}, "its_width_at_0_K_eV": {"HSE06": 0.58, "DD-r²SCAN": 0.57, "HISS": 0.55, "r²SCAN": 0.55}, "absorbed_light_that_frees_the_carrier_eV": {"DD-r²SCAN": 3.66, "HISS": 3.94}, "doubts_on_the_cross_section": "An attractive centre often captures much faster through its hydrogen-like states.", "direct_multiphonon_cross_section_at_300_K_cm²": {"HSE06": 4.5e-19, "DD-r²SCAN": 8.4e-20, "HISS": 1.4e-19, "r²SCAN": 2.7e-18}, "its_range_among_the_hybrids_in_decades": 0.7, "in_HSE06": {"coupling_eV_per_u½Å": 0.0093, "coupling_taken_at": "Pd_Ti(-1)", "Sommerfeld_factor_at_300_K": 1.3, "coefficient_at_300_K_cm³_per_s": 2.9e-12, "cross_section_cm²": {"150 K": 2.6e-19, "450 K": 9.8e-19}, "its_activation_energy_near_300_K_eV": 0.04}}, "agreement_between_methods": {"the_level_lies": {"in the gap's upper half": "HSE06, DD-r²SCAN, HISS and r²SCAN"}, "the_lower_barrier_on_the_curves_is": {"the electron's": "HSE06, DD-r²SCAN, HISS and r²SCAN"}, "the_electron's_capture_is": {"not inverted": "HSE06 and r²SCAN", "inverted": "DD-r²SCAN and HISS"}, "the_hole's_capture_is": {"inverted": "HSE06, DD-r²SCAN, HISS and r²SCAN"}, "range_of_λ_among_the_hybrids_as_percent_of_its_mean": 11}, "atoms_in_HSE06": {"orbital_that_takes_the_carrier": "By Löwdin's projections at x = 0.5 and one k-point, which can make like atoms differ, it has 44% on Pd1 (mostly d), 14% on O1 (mostly p) and 12% on O5 (mostly p), and 2% on the half of the atoms that is furthest from the defect.", "bonds_and_near_distances_that_change_most_Å_from_0_to_-1": ["Ti2–O1 1.986 → 1.813", "O1–Pd1 1.964 → 2.131", "O5–Pd1 1.981 → 2.134", "Ti1–O5 1.923 → 1.798", "Ti3–O8 2.038 → 1.923", "Sr5–O7 2.722 → 2.830"], "columns": "atom | place at x = 0, in Å from the defect's middle | move to x = 1, in Å | moments at x = 0 and 1, in μB | Bader charges likewise", "nearest_atoms": ["Pd1 | 0.00 0.00 0.00 | 0.01 0.00 -0.01 | 0.00 0.62 | 1.58 1.37", "O1 | 1.45 1.33 0.08 | 0.15 0.08 0.07 | 0.00 0.11 | -1.22 -1.25", "O2 | 0.01 0.08 -1.96 | 0.05 0.03 -0.04 | 0.00 0.02 | -1.22 -1.25", "O3 | 1.32 -1.46 -0.05 | -0.01 -0.05 0.01 | 0.00 0.01 | -1.22 -1.25", "O4 | -1.34 1.45 0.06 | 0.03 0.06 -0.03 | 0.00 0.01 | -1.23 -1.24", "O5 | -1.47 -1.33 -0.06 | -0.16 -0.04 -0.04 | 0.00 0.11 | -1.23 -1.25", "O6 | -0.02 -0.08 1.98 | -0.04 -0.03 0.02 | 0.00 0.02 | -1.23 -1.24", "Sr1 | -2.72 0.01 1.92 | 0.00 -0.01 0.00 | 0.00 0.00 | 1.64 1.64", "Sr2 | 0.04 2.75 1.91 | 0.01 0.01 0.00 | 0.00 0.00 | 1.64 1.64", "Sr3 | 0.04 -2.75 1.91 | -0.01 0.00 -0.01 | 0.00 0.00 | 1.64 1.64", "Sr4 | -2.70 0.01 -1.99 | -0.01 0.00 0.00 | 0.00 0.00 | 1.64 1.64", "Sr5 | 2.78 0.00 1.90 | 0.01 0.00 0.01 | 0.00 0.00 | 1.64 1.64", "Sr6 | 0.04 -2.73 -1.98 | -0.01 -0.01 0.00 | 0.00 0.00 | 1.64 1.64", "Sr7 | 0.04 2.74 -1.98 | 0.01 0.01 -0.01 | 0.00 0.00 | 1.64 1.64", "Ti1 | -2.72 -2.79 -0.06 | -0.01 0.01 -0.01 | 0.00 0.03 | 2.40 2.38", "Ti2 | 2.80 2.77 -0.06 | 0.01 -0.02 0.00 | 0.00 0.03 | 2.40 2.39", "O7 | 4.19 1.43 0.06 | 0.09 0.07 -0.03 | 0.00 0.00 | -1.35 -1.35", "Ti3 | 5.58 5.53 -0.06 | -0.03 -0.03 0.00 | 0.00 0.00 | 2.40 2.40", "O8 | 4.05 4.17 -0.05 | 0.02 0.09 -0.06 | 0.00 0.01 | -1.34 -1.36"]}, "curves_in_HSE06": {"columns": "x | Q in u½Å | the cell's energy in eV above its own minimum, of Pd_Ti(0) | of Pd_Ti(-1). Brackets mark a point that the curve leaves out, as one charge's electrons are changing their state there or before it, and a dash one that wasn't obtained.", "points": ["-1.51 | -3.20 | 2.628 | –", "-1.14 | -2.42 | 1.423 | –", "-0.77 | -1.64 | 0.618 | –", "-0.39 | -0.83 | 0.150 | (1.428)", "0.00 | 0.00 | 0.000 | (0.932)", "0.25 | 0.53 | 0.058 | 0.532", "0.50 | 1.06 | 0.228 | 0.239", "0.75 | 1.59 | 0.505 | 0.060", "1.00 | 2.12 | 0.888 | 0.000", "1.38 | 2.93 | 1.679 | 0.146", "1.77 | 3.76 | 2.743 | 0.613", "2.15 | 4.56 | 4.040 | 1.417", "2.54 | 5.38 | (5.521) | 2.622"]}, "host_crystal": {"primitive_cell_Å": ["-5.5178 0.0000 0.0000", "0.0000 -5.5178 0.0000", "2.7589 2.7589 3.9129"], "supercell_matrix": [[-2, 1, 0], [-1, -1, 1], [2, 1, 3]], "nearest_image_Å": 12.3, "means_over_directions_in_r²SCAN": {"optical_permittivity": 5.65, "static_permittivity": 335.0, "mean_longitudinal_optical_phonon_meV": 91}, "masses_of_one_band_and_valley_in_HSE06": {"electron": {"density_of_states": 1.0, "harmonic_mean": 0.59}, "hole": {"density_of_states": 3.2, "harmonic_mean": 1.2}}}, "notes_on_the_results": {"notes_with_values_in_HSE06_unless_they_name_another_method": ["In HSE06 the carrier changes its orbital on the defect between the minima. The curves keep to one orbital, so barriers beyond that change are less sure.", "In the search for starts, HSE06's perfect cell of this host gained energy by distorting, and a defect's two charges may take unequal parts of that gain."]}, "run_times": ["HSE06 relaxation and search for lower electronic states in our DFT code, 3 runs (130 atoms): 27 to 28 s each on one H100.", "HSE06 in our DFT code: both charges' relaxations, the points of both curves, and the searches for lower electronic states (130 atoms): 179 s on one H100.", "HSE06 relaxation of the perfect supercell, and band edges in the primitive cell, in our DFT code (130 atoms): 22 s on one H100.", "HSE06 electron–phonon couplings with the band edges in our DFT code (130 atoms): 114 s on one H100.", "DD-r²SCAN in our DFT code: both charges' relaxations, the points of both curves, and the searches for lower electronic states (130 atoms): 208 s on one H100.", "DD-r²SCAN relaxation of the perfect supercell, and band edges in the primitive cell, in our DFT code (130 atoms): 32 s on one H100.", "HISS in our DFT code: both charges' relaxations, the points of both curves, and the searches for lower electronic states (130 atoms): 259 s on one H100.", "HISS relaxation of the perfect supercell, and band edges in the primitive cell, in our DFT code (130 atoms): 38 s on one H100.", "r²SCAN in our DFT code: both charges' relaxations, the points of both curves, and the searches for lower electronic states (130 atoms): 738 s on 32 vCPUs (AMD EPYC 9755).", "r²SCAN relaxation of the perfect supercell, and band edges in the primitive cell, in our DFT code (130 atoms): 18 s on 32 vCPUs (Intel Xeon)."]}